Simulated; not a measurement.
{"formula": "Cm(OH)2Cl", "space_group": "P2_1/m", "property": "refractive index and optical absorption", "method": {"name": "r²SCAN by independent particles, moved to HSE06's gap, without excitons, local fields, phonons or spin–orbit coupling", "program": "dft", "known_error": "We have no test on magnets, and in our tests on 54 other crystals with direct gaps over 1.2 eV, it missed the refractive index measured below the gap by 3% on average."}, "notes": ["In a magnet one shift for all transitions is crude, and those within an ion's own shell, which colour many such crystals, are missing. If p, d or f levels of Cm form a band edge, spin–orbit coupling mixes them, which can brighten a weak or forbidden transition, though not one that parity forbids, and can shrink the spread between polarisations. r²SCAN misplaces the f levels of Cm, so the transitions from or to them are unreliable.", "Spin–orbit coupling, which is left out, narrows the band gap by an estimated 0.65 eV, and may move the onsets by as much.", "The onsets share the error of HSE06's gap. We have no test on such magnets, and in our tests on four magnetic dioxides of actinides HSE06 missed the measured gap by 0.3 eV on average.", "The remaining notes are on the crystal's structure and ground state.", "Nearly all the compounds of Cm from which the hull is built are copies of like elements' compounds, so a missing competing phase is likelier than usual.", "The gap in r²SCAN is typically 20 to 30% too narrow, by our tests.", "With spin–orbit coupling a gap in r²SCAN is usually too narrow, so it needn't be nearer the real one than the gap without.", "r²SCAN can choose the wrong magnetic order, or give one to a crystal that really has none."], "values": {"refractive_index_at_long_wavelengths": 1.83, "electronic_permittivity": 3.34, "refractive_index_at_589_nm": 1.85, "refractive_index_at_589_nm_by_polarisation": {"nearly perpendicular to the bc plane": 1.83, "at 3° from b": 1.85, "at 4° from c": 1.86}, "birefringence_at_long_wavelengths": 0.032, "birefringence_at_589_nm": 0.033, "abbe_number": 60, "onset_of_direct_absorption_at_1_per_μm_eV": 6.57, "onset_above_band_gap_eV": 0.17, "onset_of_direct_absorption_at_10_per_μm_eV": 6.82, "direct_absorption_at_589_nm_per_μm": 0, "efficiency_of_an_ideal_solar_cell_0.5_μm_thick_by_direct_absorption_percent": 0.0}, "structure": {"cell": {"a": 6.196, "b": 3.852, "c": 6.813, "beta": 112.82}, "sites": [["Cm", "2e", 0.1894, 0.25, 0.3655], ["O", "2e", 0.0752, 0.25, 0.6643], ["O", "2e", 0.6019, 0.25, 0.4192], ["H", "2e", 0.2002, 0.25, 0.8038], ["H", "2e", 0.6153, 0.25, 0.2827], ["Cl", "2e", 0.7464, 0.25, 0.941]], "relaxed_in": "r²SCAN", "starting_structure": "a guess, made by putting other elements into another crystal's structure, with its cell estimated from like compounds, by learned potentials and a fit to DFT's volumes"}, "ground_state": {"method": "r²SCAN", "program": "dft", "energy_above_hull_meV_per_atom": 0, "magnetic_order": "antiferromagnetic"}, "notes_on_the_results": {"notes": ["Every transition is moved up by 2.06 eV, which makes the least direct gap 6.49 eV, as in HSE06. The band gap in HSE06 is 6.40 eV, and without phonons nothing is absorbed between the two.", "The transition across r²SCAN's least direct gap is weak: its Kane energy 2|p|²/m is 0.01 eV, as a mean over polarisations. The first transition at that point whose mean Kane energy is 1 eV or more lies 2.03 eV higher.", "Some polarisation reaches 1 per μm at 6.52 eV, and at 6.63 eV all of them do, a spread of 0.11 eV. The first polarisation lies at 23° from a and the last at 22° from c, 62° apart.", "Up to 13 eV, the mean ε₂, smoothed by 0.1 eV, has peaks of 0.94 at 7.1 eV, 4.1 at 9.1 eV and 5.4 at 11.0 eV."]}, "run_times": {"this_property": ["HSE06 single point with band energies (24 atoms, 24 k-points, bands at 6 k-points, spin-polarised): 4.7 min on 16 vCPUs (Intel Xeon).", "r²SCAN single point with independent-particle optics, 2 runs (24 atoms, 144 k-points, spin-polarised): 42 s (1 k-point for the optics, 88 empty bands) and 23 min (115 empty bands, k·p interpolation between the k-points) on 16 vCPUs (Intel Xeon).", "Together these used 7.5 vCPU-hours."]}}